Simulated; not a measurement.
{"material": "amorphous Ti₆₂Ge₂₇Zr₁₁ oxide", "nominal_atomic_percent": {"Ge": 9.0, "O": 66.67, "Ti": 20.67, "Zr": 3.67}, "how_its_cells_were_made": "The learned potential PET-MAD-S 1.6 cooled 6 melts of about 100 atoms (starting temperature 3000 to 3700 K) at 66 to 81 K/ps, with its pressure corrected to DFT's, to 45% of their starting temperature, and then to 300 K in a few ps. VASP, in r²SCAN+rVV10 without spin, then relaxed each glass's atoms and volume at 0 K. Springs kept the hot anions from pairing. So fast a quench leaves more disorder than a real glass has, and the composition may really crystallise or unmix.", "cells": 6, "density": {"method": "The volume that VASP's r²SCAN+rVV10 gave after the learned potential's quench.", "known_error": "It was 4% from the measured density (root mean square) in 45 oxide glasses and dense films.", "g_per_cm3": 4.26}, "thermal_conductivity": {"method": "Calculated by the harmonic theory of Allen and Feldman, in r²SCAN+rVV10 without spin, by our plane-wave PAW DFT code. That relaxed each cell's atoms again at its volume, to 0.003 eV/Å, and found its force constants by perturbation theory, at 500 eV and Γ. They were interpolated to 4×4×4 wavevectors, with the long-ranged forces of the Born charges. A mode's diffusivity sums its couplings to the others by the heat flux, and we gave that sum's delta function a Gaussian's standard deviation of 1.2 meV, which is four spacings of the lower half of the modes. The modes have Bose–Einstein statistics, and the structure is frozen at every temperature. Anharmonicity, the long free paths of sound waves, any electrons' heat and a film's interfaces are left out.", "known_error": "It usually reads low, and it failed its check on films. For about 55 bulk oxide glasses at room temperature, it gave a median 0.8 of the measured value, and 0.65 to 1.1 for eight in ten. About a quarter of those were measured as diffusivities, which we multiplied by our own heat capacities. For 19 oxide and nitride films the median was 0.8 too, but that range was 0.5 to 1.6, and it predicted the changes between one laboratory's films no better than assuming none. In–Zn and In–Ga–Zn oxides read 0.45 to 0.75, and no oxide of Hf or Zr could be checked. Other temperatures are nearly unchecked, and the cold values can be much lower still, as Si₃N₄'s was at 100 K.", "numerical_tests": "In tests on three to fourteen oxide cells each, other k-points, a higher cutoff or HSE06 moved the value at 300 K by under 2%. Twice the atoms moved Al₂O₃'s by 2%, and SiO₂'s by −1 ± 8%. VASP's force constants, with our own sum, agreed within 3% in two cells.", "at_300_k_w_per_m_k": 1.05, "its_standard_error_over_the_cells": 0.03, "by_cell_at_300_k_w_per_m_k": {"1": 1.13, "2": 1.07, "3": 1.05, "4": 0.977, "5": 1.11, "6": 0.956}, "thermal_diffusivity_at_300_k_mm2_per_s": 0.416, "by_temperature_w_per_m_k": {"100 K": 0.485, "150 K": 0.7, "200 K": 0.855, "250 K": 0.967, "300 K": 1.05, "400 K": 1.15, "500 K": 1.21, "600 K": 1.25}}, "minimum_thermal_conductivity": {"method": "Cahill and Pohl's formula, for comparison, with the speeds of sound from Voigt's averages of VASP's r²SCAN+rVV10 elastic constants. For those a learned potential proposed how the ions follow a strain.", "known_error": "For about 75 oxides and nitrides, the value at 300 K was a median 1.0 times the measured one, and 0.7 to 1.6 for eight in ten. Such cells' Young's moduli average about a fifth under the measured ones, so the speeds are probably a tenth low.", "longitudinal_and_transverse_speeds_km_per_s": [6.1, 3.27], "at_300_k_w_per_m_k": 1.1, "at_high_temperature_w_per_m_k": 1.4}, "thermodynamics": {"method": "Our harmonic sums over the same r²SCAN+rVV10 modes of our DFT code, at constant volume.", "known_error": "They weren't checked against measurements. They leave out anharmonicity, expansion, the glass transition and the configurational entropy.", "heat_capacity_j_per_g_k": {"100 K": 0.218, "150 K": 0.348, "200 K": 0.452, "250 K": 0.531, "300 K": 0.59, "400 K": 0.669, "500 K": 0.715, "600 K": 0.743}, "vibrational_entropy_at_300_k_j_per_k_and_mole_of_atoms": 17.3, "zero_point_energy_mev_per_atom": 75.8}, "vibrations": {"method": "Our sums over the same harmonic r²SCAN+rVV10 modes and Allen–Feldman diffusivities of our DFT code, with the cells pooled. A participation ratio is 1 where all atoms share a mode's energy equally.", "known_error": "They weren't checked against measurements. In four cells of various glasses, VASP's wavenumbers agreed within about 5 cm⁻¹ (root mean square). So small a cell describes the lowest band poorly, and overstates a localised mode's participation ratio.", "columns": ["per cent of the modes", "their mean diffusivity in mm²/s", "per cent of the conductivity at 300 K", "their mean participation ratio at Γ", "per cent of the infrared intensity at Γ, by the Born charges of every cell"], "by_wavenumber_per_cm": {"0 to 100": [5.5, 0.803, 14.5, 0.35, 0.7], "100 to 200": [16.0, 0.511, 26.1, 0.41, 3.6], "200 to 300": [17.8, 0.423, 22.3, 0.46, 13.5], "300 to 400": [15.3, 0.359, 14.7, 0.45, 17.9], "400 to 500": [13.1, 0.301, 9.1, 0.39, 18.2], "500 to 600": [10.9, 0.274, 5.8, 0.34, 17.2], "600 to 700": [7.1, 0.286, 3.2, 0.26, 11.5], "700 to 800": [6.5, 0.287, 2.4, 0.24, 9.1], "800 to 900": [5.1, 0.304, 1.5, 0.2, 5.6], "900 to 1000": [2.5, 0.214, 0.4, 0.1, 2.6], "1000 to 1100": [0.1, 0.104, 0.0, 0.02, 0.0]}}, "dielectric_response": {"method": "Perturbation theory in r²SCAN+rVV10 by our DFT code, on a shifted 2×2×2 mesh, with the ions' part from the harmonic modes at Γ. One soft mode can dominate that part in a cell, so these are medians over every cell.", "known_error": "These weren't themselves checked against measurements. In 356 oxide cells both constants were a median 2% above those of a method in VASP, whose static constant erred by about 25% against measured oxides. That one was 1.6 to 1.8 times too high for five of nine films with much La or Zr, and only 0.4 to 0.6 of the four highest measured constants, those of Nb₂O₅, SrTa₂O₆, LaLuO₃ and a bismuth borate.", "electronic_dielectric_constant": 4.79, "static_dielectric_constant": 21.7, "mean_born_charges_e": {"Ge": 4.17, "O": -2.42, "Ti": 5.04, "Zr": 5.42}}, "run_times": ["r²SCAN+rVV10 relaxation, perturbation theory with a field and Allen–Feldman sums in our DFT code, 6 runs (99 to 102 atoms): 514 to 638 s each on 16 vCPUs (AMD EPYC)."]}